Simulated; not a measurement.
{"formula": "CoPtZnGa", "space_group": "F-43m", "property": "a calculation that gave no result", "of": {"calculation": "magnetocrystalline anisotropy", "settings": {"functional": "r2SCAN", "self-consistent": false}}, "method": {"name": "magnetocrystalline anisotropy, for the crystal as relaxed in r²SCAN", "program": "dft"}, "notes": ["The remaining notes are on the crystal's structure and ground state.", "r²SCAN puts the magnetic metals Cr, Fe and Co too low in energy beside many of their compounds, so one that has been made can seem unstable, most of all where that element is among its competing phases.", "r²SCAN can give a metal moments that are too large, or that the real one lacks, and can choose the wrong order."], "caution": "The crystal's structure or ground state is in some doubt; see the notes after the results.", "structure": {"cell": {"a": 5.977}, "sites": [["Co", "4a", 0, 0, 0], ["Pt", "4b", 0.5, 0.5, 0.5], ["Zn", "4c", 0.25, 0.25, 0.25], ["Ga", "4d", 0.75, 0.75, 0.75]], "relaxed_in": "r²SCAN", "starting_structure": "a calculated one from the Open Quantum Materials Database"}, "ground_state": {"method": "r²SCAN", "program": "dft", "energy_above_hull_meV_per_atom": 30, "magnetic_order": "antiferromagnetic"}, "notes_on_the_results": {"notes": ["The anisotropy is not settled, since the spins' response to spin–orbit coupling comes out unstable. An unstable response may be the method's fault, or the calculated collinear order may be no minimum.", "The remaining notes are on the crystal's structure and ground state.", "In its magnetic order, a distortion strains the crystal by up to 2.0%, which is averaged out in the structure that is given."]}, "run_times": {"this_calculation": ["r²SCAN single point with force-theorem magnetic anisotropy, stopped by an error, 3 runs (16 atoms, 6×6×6 k-mesh, spin-polarised): 61 s to 3.6 min each on 16 vCPUs, summing to 5.8 min."]}}